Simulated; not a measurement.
{"formula": "Li2MnRuO6", "space_group": "C2", "property": "orbital make-up of the electronic states", "method": {"name": "r²SCAN+U (U = 1.7 eV on Mn), with Löwdin's projections of the states", "program": "our DFT code", "known_error": "In our tests on eleven compounds of Cr to Ni, VASP's U, which acts on other orbitals than our DFT code's, gave the d states 1 to 9 points more of the valence edge, in one made the lowest empty state another band's, and moved the d states' centre up by up to 0.4 eV and the anion's p down by up to 0.6 in the five where those were compared, while another choice of orbitals often changes a share by 10 to 60% of itself."}, "notes": ["Our DFT code projects the states on free atoms' orbitals, made orthogonal by Löwdin's method, and our own script averages over energy, so counts and shares are approximate.", "A shell's centre is the mean energy of the middle 80% of its filled states, over all its element's atoms, and its marks are the means around their 10% and 90% points. Its count includes its share of the bonds, so a formally empty shell has one too.", "What a shell has below the lowest energy that is counted, as in the 2s bands of N, O and F, is left out, so its count can be short.", "Energies are from the valence-band top, and states are counted down to −12 eV. A shell may have gaps between its marks, so its centre is a mean and needn't be a level. Weight in a distant band can pull a mark far out, and the centre too.", "The U lowers the filled states of the shell that it acts on and raises the empty ones, so these figures depend on its size.", "The shares of the highest filled and the lowest empty state are means over any states that are degenerate with them. Those within 0.3 eV can differ, since a flatter band nearby can outweigh that state.", "The rest of the states lies in shells that aren't named, such as most elements' outer s, or in no orbital, as between the atoms. Most metals' empty p shells aren't projected on, so their neighbours' counts and shares take in part of that weight.", "The remaining notes are on the crystal's structure and ground state.", "r²SCAN+U can choose the wrong magnetic order, or give one to a crystal that really has none."], "caution": "The crystal's structure or ground state is in some doubt; see the notes after the results.", "structure": {"cell": {"a": 4.838, "b": 9.02, "c": 4.925, "beta": 104.68}, "sites": [["Li", "2a", 0, 0, 0], ["Li", "2a", 0, 0.3036, 0], ["Mn", "2b", 0, 0.4822, 0.5], ["Ru", "2b", 0, 0.8, 0.5], ["O", "4c", 0.2008, 0.6421, 0.7166], ["O", "4c", 0.2479, 0.4479, 0.2701], ["O", "4c", 0.2482, 0.8449, 0.2742]], "relaxed_in": "r²SCAN+U (U = 1.7 eV on Mn)", "starting_structure": "a calculated one from the Open Quantum Materials Database"}, "values": {"filled_shells": {"Mn 3d": {"electrons_per_atom": 4.8, "centre_eV": -4.2, "lower_mark_eV": -6.3, "upper_mark_eV": -1.5}, "Ru 4d": {"electrons_per_atom": 5.4, "centre_eV": -4.82, "lower_mark_eV": -6.6, "upper_mark_eV": -0.6}, "O 2p": {"electrons_per_atom": 4.9, "centre_eV": -3.2, "lower_mark_eV": -6.1, "upper_mark_eV": -1.1}}, "shares_within_0.3_eV_of_the_valence_band_top_percent": {"O 2p": 58, "Ru 4d": 37, "Mn 3d": 3, "the rest": 3}, "shares_within_0.3_eV_of_the_conduction_band_bottom_percent": {"O 2p": 53, "Ru 4d": 41, "Mn 3d": 3, "the rest": 3}, "shares_of_the_highest_filled_state_percent": {"O 2p": 59, "Ru 4d": 36, "Mn 3d": 3, "the rest": 2}, "shares_of_the_lowest_empty_state_percent": {"O 2p": 49, "Ru 4d": 44, "Mn 3d": 3, "the rest": 4}}, "ground_state": {"method": "r²SCAN+U", "program": "our DFT code", "energy_above_hull_meV_per_atom": 79, "magnetic_order": "antiferromagnetic"}, "notes_on_the_results": {"notes": ["The remaining notes are on the crystal's structure and ground state.", "The electrons with a U may settle in several states, and this is the lowest that a search found in this cell.", "The crystal has moments on Ru, which has no U, and in our tests on such compounds the gap in r²SCAN+U was typically a third of HSE06's.", "The ground state leaves out spin–orbit coupling, which is strong on Ru, and can change or remove the moments, and with them the order and any gap."]}, "run_times": {"this_property": ["Our DFT code, r²SCAN+U single point with density of states (20 atoms, 147 k-points, 1,014-point k-mesh for the density of states, spin-polarised): 2.2 min on 16 vCPUs (Intel Xeon)."]}}